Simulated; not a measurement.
{"formula": "Cs2Sb", "space_group": "Pnma", "property": "relaxed structure and ground state", "method": {"name": "PBE", "program": "dft", "in_general": "The crystal is relaxed with density functional theory in a plane-wave PAW code, using PBE, a GGA functional, with spin. DFT starts from a learned potential's guess (PET-MAD or PET-OMat) where that lies near the starting structure, and from the starting structure too where the guess goes far. A few collinear magnetic orders are tried wherever a moment survives, and the relaxation keeps the starting symmetry unless such an order lowers it. All this is at 0 K, for perfectly ordered crystals, without zero-point energy, spin–orbit coupling, a Hubbard U or long-range dispersion forces."}, "structure": {"cell": {"a": 16.711, "b": 6.604, "c": 11.155}, "sites": [["Cs", "4c", 0.0406, 0.25, 0.1349], ["Cs", "4c", 0.2163, 0.25, 0.8444], ["Cs", "4c", 0.2769, 0.25, 0.1806], ["Cs", "4c", 0.4508, 0.25, 0.8801], ["Sb", "4c", 0.1636, 0.25, 0.4956], ["Sb", "4c", 0.3383, 0.25, 0.5323]], "relaxed_in": "PBE", "starting_structure": "a measured one from the Crystallography Open Database", "before_relaxation": {"space_group": "Pnma", "cell": {"a": 15.985, "b": 6.319, "c": 10.995}, "sites": [["Cs", "4c", 0.0065, 0.25, 0.1743], ["Cs", "4c", 0.2044, 0.25, 0.9059], ["Cs", "4c", 0.2561, 0.25, 0.2398], ["Cs", "4c", 0.4393, 0.25, 0.9136], ["Sb", "4c", 0.1618, 0.25, 0.5629], ["Sb", "4c", 0.3436, 0.25, 0.5916]]}}, "values": {"volume_Å3_per_atom": 51.29, "density_g_per_cm3": 4.18, "formation_energy_eV_per_atom": -0.41, "band_gap_eV": 0.11, "least_direct_gap_eV": 0.11, "magnetic_order": "none"}, "measured": ["Measured at an unlisted temperature: a = 15.985 Å, b = 6.319 Å and c = 10.995 Å (Hirschle and Röhr, Zeitschrift für anorganische und allgemeine Chemie 626, 1992, 2000; COD 1526333). The relaxed volume is 10.8% larger. In the measured cell, the relaxed fractional coordinates put the farthest atom 0.74 Å from its measured place. One Cs atom's 8 nearest Cs in the measured crystal lie at a mean of 4.37 Å, and in the relaxed one the same atoms lie at a mean of 4.78 Å. One Sb atom's nearest Cs in the measured crystal lies at 3.57 Å, and in the relaxed one those two lie 3.82 Å apart. Either the calculation or the measurement may be at fault, since published coordinates are often much less sure than the cell."], "notes_on_the_results": {"notes": ["Relaxed Cs₂Sb: space group Pnma, 24 atoms in the primitive cell, 51.29 Å³ per atom, 4.18 g/cm³", "Neighbours: Cs1 has 4 Sb (1 at 3.86, 2 at 4.04 and 1 at 4.52 Å) and 7 Cs at 3.98 to 4.86 Å. Cs2 has 5 Cs at 3.78 to 4.37 Å and 6 Sb at 3.99 to 4.22 Å. Cs3 has 6 Cs at 3.78 to 4.86 Å and 6 Sb at 3.99 to 4.16 Å. Cs4 has 4 Sb (1 at 3.82, 2 at 4.03 and 1 at 4.31 Å) and 6 Cs at 3.94 to 4.56 Å. Sb1 has 1 Sb at 2.95 Å and 10 Cs at 3.82 to 4.52 Å. Sb2 has 1 Sb at 2.95 Å and 10 Cs at 3.86 to 4.31 Å.", "DFT ends in this structure both from the starting structure and from a learned potential's guess.", "Formation energy: −0.410 eV per atom, from bcc Cs (space group Im-3m) and rhombohedral Sb (space group R-3m).", "Magnetism: no moments survive from a start with parallel spins.", "Band gap (PBE): 0.11 eV, direct, at Γ."]}, "run_times": {"this_calculation": ["PBE single point, 4 runs (24 atoms): from 10 s (12 k-points, light settings) to 38 s (8 k-points, spin-polarised) on 4 vCPUs (AMD EPYC), summing to 1.7 min.", "PBE relaxation, 4 runs (24 atoms): from 14 s (12 k-points, 7 steps) to 89 s (24 k-points, 14 steps) on 16 vCPUs (AMD EPYC), summing to 3.1 min.", "PBE single point with band energies (24 atoms, 24 k-points, bands at 46 k-points): 29 s on 16 vCPUs (AMD EPYC).", "PBE single point with band energies (24 atoms, 24 k-points, bands at 4 k-points): 27 s on 4 vCPUs (AMD EPYC).", "Together these used 66 vCPU-minutes."]}}